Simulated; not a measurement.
{"formula": "Y2NiSi3", "space_group": "Fmmm", "property": "Bader charges", "method": {"name": "r²SCAN, with Bader's analysis of the density", "program": "our DFT code", "known_error": "In our tests on over 100 crystals, our DFT code's and VASP's mean charges of an element differed by 0.01 e in the median, and by about 0.3 e at most, in perchlorates, where our DFT code's match a calculation with all the electrons."}, "notes": ["A Bader charge is not an oxidation state: in a salt it's usually smaller, and in an alloy it also counts how the atoms share the space.", "Our own script averages the atoms' charges, and gives any maximum of the density on a bond between two like atoms of a non-metal or metalloid to those atoms.", "Electrons between the atoms, as in an electride, count as an atom's unless the density has a maximum there."], "structure": {"cell": {"a": 7.906, "b": 8.17, "c": 13.718}, "sites": [["Y", "8f", 0.25, 0.25, 0.25], ["Y", "8h", 0, 0.2454, 0], ["Ni", "8i", 0, 0, 0.3333], ["Si", "8i", 0, 0, 0.1716], ["Si", "16n", 0.241, 0, 0.4142]], "relaxed_in": "r²SCAN", "starting_structure": "a calculated one from the Alexandria database"}, "values": {"mean_charges_e": {"Y": 1.7, "Ni": -1.05, "Si": -0.78}, "mean_basin_volumes_Å3": {"Y": 15.3, "Ni": 18.0, "Si": 20.7}}, "ground_state": {"method": "r²SCAN", "program": "our DFT code", "energy_above_hull_meV_per_atom": 0, "magnetic_order": "none"}, "run_times": {"this_property": ["Our DFT code, r²SCAN single point with Bader charges (12 atoms, 400 k-points): 27 s on 4 vCPUs (AMD EPYC)."]}}